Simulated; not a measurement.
{"material": "Hf0.5Zr0.5O2 with Tm on 12.5% of the cation sites and compensating vacancies on 3.12% of the O sites, stress-free", "series": ["Hf0.5Zr0.5O2 with 4 X on cation sites and 2 anion vacancies, in a cell of 32 formula units, stress-free: the element X changes", "Hf0.5Zr0.5O2 with 2n Tm on cation sites and n anion vacancies, in a cell of 32 formula units, stress-free: the number n changes", "Fluorite oxides with 4 Tm on cation sites and 2 anion vacancies, in a cell of 32 formula units, stress-free: the host changes"], "method": "Plane-wave PAW DFT in our DFT code, with static nuclei, in a neutral periodic cell of 32 formula units, Hf14Zr14Tm4O62. Structures were searched with the learned potential PET-MAD, which also proposed the steps, and relaxed on r²SCAN+rVV10's forces at the k-point (¼, ¼, ¼). Values in r²SCAN, PBEsol and LDA are each relaxed again in that functional, on its own lattice, and HSE06's are single points on the r²SCAN+rVV10 structures. Energies, gaps and charges are taken on four k-points that include Γ, after a search for lower electronic states, which also tries spin in the main method, and in the others if the gap is narrow. A gap is between the last filled and the first empty level there, a defect's included. The smooth cutoff is centred at 570 eV, or 510 eV in HSE06. The cell's edges are free and its angles held. The polar phase's long axis is a, its polar and spacer layers alternate along b, and its polar axis is c. Space groups are those of the pure oxides. The starting state was tested for a plateau by relaxing its atoms further, towards 0.001 eV/Å, and then its cell if they moved, and any fall of over 0.5 meV per formula unit was kept. The reversed states and any minimum on a route weren't tested so. The cations are in one fixed quasi-random arrangement. The 4f shell of Tm is held in the core. Coordinations are Hoppe's effective ones, with their weighted bond lengths. The dopants' and vacancies' sites aren't searched again in the reversed state, so it can differ in energy. Uniform reversal is a climbing elastic band on which the rows of anions along c are held in step, as is the ions' net shift along a and b. The atoms are otherwise free. A barrier is its top over the starting state. That top wasn't tested for a second unstable direction, so a lower way may lie beside it. The polarisation is half the charge that a reversal moves along c, by Berry phases. Those phases, and the images' and the reversed state's energies, are at (¼, ¼, ¼). The steepest slope is the field along c at which the band's own path would run downhill throughout. Nothing is relaxed in a field, so it only estimates the intrinsic coercive field. Real films switch by nuclei and moving walls, at lower fields. The free path holds no atoms, and its barrier depends on the cell's size. It was searched with PET-MAD, on which its way between the saddles rests. The other methods have only the saddle that is highest in the main one.", "known_errors": ["The checks against measurements give mean differences, for r²SCAN+rVV10 unless another method is named. Our marks were set beforehand. A value's is in brackets, and changes between compositions or stresses have to be within 50% of their size, with 80% going the right way.", "The polarisation by the tetragonal route, against spontaneous ones inferred from Y-doped HfO2 films: 12% off on 3 values (mark 20%). This met our marks.", "That polarisation, against √3 times the remanent one of (111) HfO2 films with Ce, Y or Zr: 2.1 times as large on 5 values (mark 20%); the changes are 46% off; 2 of 2 go the right way. This missed our marks. A remanent value counts only the part of a film that is polar and switches.", "The steepest slope of a uniform reversal's energy against its polarisation, on the route where it's least, against the coercive fields along c of (111) HfO2 films with Ce, Y or Zr: 7.7 times as large on 5 values (mark 50%). This missed our marks. Films switch by nuclei and moving walls.", "Barriers have no measured values. Other dopants weren't checked, nor the effects of vacancies or strain.", "VASP's r²SCAN+rVV10 differs by 4% on 22 barriers (of 74 meV per formula unit on average).", "In undoped crystals, on 24 barriers (of 106 meV per formula unit on average), the differences from the RPA are 5% for r²SCAN+rVV10, 7% for r²SCAN, 5% for PBEsol, 9% for LDA and 12% for HSE06.", "The free path is searched twice, the second time harder, and the lower sound one is kept. ", "Our DFT code warns that the Berry phases' mesh is coarse, but 2×2×4 k-points changed 15 polarisations by 0.3% at most.", "Another quasi-random arrangement of the dopants changed 48 uniform barriers by 11% on average, and 37 meV per formula unit at most."], "doubts": ["Some of these results are doubtful; see the notes after them."], "starting_state": {"r²SCAN+rVV10": {"a_b_c_A": [5.249, 5.073, 5.119], "volume_per_cation_site_A3": 34.07, "by_element": {"Tm": {"coordination": 6.7, "bond_A": 2.269, "bader_charge_e": 2.21}, "Hf": {"coordination": 6.5, "bond_A": 2.121, "bader_charge_e": 2.72}, "Zr": {"coordination": 6.6, "bond_A": 2.142, "bader_charge_e": 2.68}, "O": {"coordination": 3.4, "bond_A": 2.143, "bader_charge_e": -1.36}}, "mean_anion_shifts_from_fluorite_A": {"tetragonal_along_a": 0.306, "polar_along_c": 0.235, "antipolar_along_c": 0.228}}, "gap_eV": {"r²SCAN+rVV10": 4.19, "HSE06": 5.33}}, "uniform_reversal": {"by the tetragonal structure": {"motion": "The threefold oxygens go back through their fluorite sites, and the same layers end polar.", "no_band_to_a_reversed_state": "In r²SCAN+rVV10 the reversed state relaxed to a structure nearer to the tetragonal phase. It ended 0.23 Å rms from the pure tetragonal phase, with 0 atoms over 0.7 Å from its sites, and 16% of the way to the polar phase.", "barrier_to_the_tetragonal_phase_meV_per_formula_unit": {"r²SCAN+rVV10": 19.6, "HSE06": 21.6}, "r²SCAN+rVV10": {"tetragonal_minimum": "yes", "anions'_mean_travel_against_the_cations_A": 0.202, "effective_charge_of_an_anion_over_that_travel_e": -1.95, "images": {"charge_switched_uC_per_cm2": [0.0, 5.0, 10.9, 17.8, 24.3, 30.8, 36.0], "energy_meV_per_formula_unit": [0.0, 4.9, 14.6, 19.6, 15.1, 4.6, -1.2], "largest_force_left_eV_per_A": 0.08}}, "top": {"r²SCAN+rVV10": {"a_b_c_A": [5.194, 5.094, 5.119], "volume_per_cation_site_A3": 33.87, "by_element": {"Tm": {"coordination": 6.8, "bond_A": 2.27, "bader_charge_e": 2.22}, "Hf": {"coordination": 6.4, "bond_A": 2.121, "bader_charge_e": 2.73}, "Zr": {"coordination": 6.6, "bond_A": 2.15, "bader_charge_e": 2.69}, "O": {"coordination": 3.4, "bond_A": 2.148, "bader_charge_e": -1.37}}, "mean_anion_shifts_from_fluorite_A": {"tetragonal_along_a": 0.24, "polar_along_c": 0.127, "antipolar_along_c": 0.098}}, "gap_eV": {"r²SCAN+rVV10": 4.39, "HSE06": 5.53}}}, "with the layers changing roles": {"motion": "The spacer layers turn polar as the polar ones turn into spacers. Halfway is the Pbcn structure, or the tetragonal one where the antipolar shift vanishes.", "barrier_meV_per_formula_unit": {"r²SCAN+rVV10": 39.9, "r²SCAN": 38.4, "PBEsol": 38.8, "HSE06": 38.0}, "polarisation_uC_per_cm2": {"r²SCAN+rVV10": 40.9, "r²SCAN": 39.3, "PBEsol": 40.7}, "steepest_slope_as_a_field_there_and_back_MV_per_cm": {"r²SCAN+rVV10": [5.9, 2.1], "r²SCAN": [6.3, 1.2], "PBEsol": [5.8, 2.4]}, "reversed_state's_energy_meV_per_formula_unit": {"r²SCAN+rVV10": 38.3, "r²SCAN": 36.5, "PBEsol": 38.1}, "antipolar_shift_near_halfway_A": {"r²SCAN+rVV10": 0.02, "r²SCAN": 0.03, "PBEsol": 0.03}, "r²SCAN+rVV10": {"anions'_mean_travel_against_the_cations_A": 0.452, "effective_charge_of_an_anion_over_that_travel_e": -1.99, "images": {"charge_switched_uC_per_cm2": [0.0, 4.4, 8.6, 13.4, 20.2, 30.1, 37.9, 38.4, 38.7, 38.5, 57.0, 72.4, 81.8], "energy_meV_per_formula_unit": [0.0, 2.4, 7.1, 12.9, 17.4, 15.8, 12.3, 12.1, 12.2, 12.1, 28.3, 39.9, 38.3], "largest_force_left_eV_per_A": 0.06}}, "top": {"r²SCAN+rVV10": {"a_b_c_A": [5.24, 5.103, 5.106], "volume_per_cation_site_A3": 34.14, "by_element": {"Tm": {"coordination": 6.7, "bond_A": 2.266, "bader_charge_e": 2.21}, "Hf": {"coordination": 6.3, "bond_A": 2.117, "bader_charge_e": 2.72}, "Zr": {"coordination": 6.4, "bond_A": 2.137, "bader_charge_e": 2.69}, "O": {"coordination": 3.3, "bond_A": 2.142, "bader_charge_e": -1.36}}, "mean_anion_shifts_from_fluorite_A": {"tetragonal_along_a": 0.283, "polar_along_c": -0.159, "antipolar_along_c": 0.156}}, "gap_eV": {"r²SCAN+rVV10": 4.14, "HSE06": 5.26}}}, "across the cation planes": {"motion": "The threefold oxygens go on through a plane of cations, by the Pbcm structure. That moves charge the opposite way to the other two routes.", "barrier_meV_per_formula_unit": {"r²SCAN+rVV10": 169.1, "r²SCAN": 176.8, "PBEsol": 165.4, "HSE06": 192.1}, "polarisation_uC_per_cm2": {"r²SCAN+rVV10": 70.5, "r²SCAN": 70.8, "PBEsol": 70.3}, "steepest_slope_as_a_field_there_and_back_MV_per_cm": {"r²SCAN+rVV10": [22.7, 30.6], "r²SCAN": [23.6, 29.3], "PBEsol": [24.3, 29.6]}, "reversed_state's_energy_meV_per_formula_unit": {"r²SCAN+rVV10": 19.9, "r²SCAN": 19.9, "PBEsol": 18.1}, "r²SCAN+rVV10": {"anions'_mean_travel_against_the_cations_A": 0.771, "effective_charge_of_an_anion_over_that_travel_e": -2.01, "images": {"charge_switched_uC_per_cm2": [0.0, 7.5, 16.9, 31.0, 50.1, 72.7, 94.8, 112.8, 123.4, 132.8, 141.0], "energy_meV_per_formula_unit": [0.0, 9.4, 52.0, 104.5, 152.5, 168.9, 150.1, 116.9, 90.6, 32.8, 19.9], "largest_force_left_eV_per_A": 0.06}}, "top": {"r²SCAN+rVV10": {"a_b_c_A": [5.275, 5.012, 5.083], "volume_per_cation_site_A3": 33.6, "by_element": {"Tm": {"coordination": 6.4, "bond_A": 2.259, "bader_charge_e": 2.21}, "Hf": {"coordination": 6.0, "bond_A": 2.1, "bader_charge_e": 2.7}, "Zr": {"coordination": 6.3, "bond_A": 2.141, "bader_charge_e": 2.67}, "O": {"coordination": 3.1, "bond_A": 2.123, "bader_charge_e": -1.35}}, "mean_anion_shifts_from_fluorite_A": {"tetragonal_along_a": 0.336, "polar_along_c": 0.631, "antipolar_along_c": 0.63}}, "gap_eV": {"r²SCAN+rVV10": 3.71, "HSE06": 4.8}}}}, "easiest_uniform_route": {"r²SCAN+rVV10": "with the layers changing roles", "r²SCAN": "with the layers changing roles", "PBEsol": "with the layers changing roles", "HSE06": "with the layers changing roles"}, "lowest_free_path_found": {"search": "PET-MAD relaxed 8 paths, towards 2 reversed states. The one that was kept, by its r²SCAN+rVV10 top, began as the route with the layers changing roles, taken as a moving front. It has 2 high summits in PET-MAD, of which r²SCAN+rVV10 refined 1.", "barrier_meV_per_formula_unit": {"r²SCAN+rVV10": 38.5, "r²SCAN": 36.8, "PBEsol": 38.0, "HSE06": 36.1}, "r²SCAN+rVV10": {"barrier_eV_per_cell": 1.23, "barrier_over_the_lowest_uniform_one": 0.96, "rows_of_oxygen_at_the_top": {"under a fifth of the way": 0, "on their way": 2, "over four fifths of the way": 14}}, "top": {"r²SCAN+rVV10": {"a_b_c_A": [5.252, 5.101, 5.106], "volume_per_cation_site_A3": 34.2, "by_element": {"Tm": {"coordination": 6.7, "bond_A": 2.263, "bader_charge_e": 2.21}, "Hf": {"coordination": 6.3, "bond_A": 2.116, "bader_charge_e": 2.72}, "Zr": {"coordination": 6.4, "bond_A": 2.137, "bader_charge_e": 2.69}, "O": {"coordination": 3.3, "bond_A": 2.14, "bader_charge_e": -1.36}}, "mean_anion_shifts_from_fluorite_A": {"tetragonal_along_a": 0.297, "polar_along_c": -0.181, "antipolar_along_c": 0.185}}, "gap_eV": {"r²SCAN+rVV10": 4.09, "HSE06": 5.2}}}, "changes": {"from": "Hf0.5Zr0.5O2, stress-free", "the barrier to uniform reversal with the layers changing roles, in meV per formula unit": "Not compared, as the two cases' bands pass by different structures halfway.", "the barrier to uniform reversal across the cation planes, in meV per formula unit": {"r²SCAN+rVV10": 20.9, "r²SCAN": 15.0, "PBEsol": 13.0, "HSE06": 10.6, "methods_agree_on_the_sign": "yes among these, but there is no value in LDA"}, "the barrier on the lowest free path found, in meV per formula unit": {"methods_agree_on_the_sign": "yes among these, but there is no value in LDA", "note": "The two paths lead to different reversed states, by different routes, which the methods can rank differently."}, "the polarisation that reverses across the cation planes, in μC/cm²": {"r²SCAN+rVV10": 3.2, "r²SCAN": 2.3, "PBEsol": 3.3, "methods_agree_on_the_sign": "yes among these, but there is no value in LDA"}}, "r²SCAN+rVV10_structure_at_the_top_with_the_layers_changing_roles": {"cell_A": [[10.481, 0.0, 0.0], [0.0, 10.207, 0.0], [0.0, 0.0, 10.211]], "fractional_positions": {"Tm": "0.0034 0.9975 0.0233; 0.2403 0.5149 0.2768; 0.5072 0.4861 0.5294; 0.4887 0.7535 0.7697", "Hf": "0.0142 0.9979 0.5274; 0.9913 0.2620 0.7774; 0.0135 0.4904 0.5298; 0.9842 0.7591 0.2772; 0.2624 0.2515 0.5231; 0.2501 0.7484 0.5313; 0.5025 0.2434 0.2764; 0.4912 0.2619 0.7838; 0.5161 0.5011 0.0166; 0.5098 0.7352 0.2554; 0.7408 0.9916 0.7795; 0.7674 0.2565 0.0266; 0.7677 0.2585 0.5307; 0.7621 0.7624 0.0265", "Zr": "0.9908 0.2636 0.2779; 0.0104 0.5007 0.0265; 0.9846 0.7529 0.7738; 0.2302 0.9990 0.2714; 0.2408 0.9880 0.7719; 0.2402 0.2364 0.9979; 0.2419 0.5054 0.7729; 0.2572 0.7630 0.0307; 0.5105 0.0023 0.0246; 0.5205 0.0068 0.5350; 0.7401 0.9961 0.2810; 0.7350 0.4952 0.2819; 0.7399 0.4956 0.7767; 0.7582 0.7579 0.5302", "O": "0.1656 0.1063 0.1226; 0.0823 0.1136 0.3702; 0.1767 0.1009 0.6144; 0.1014 0.1221 0.8714; 0.1180 0.3673 0.1480; 0.1388 0.3679 0.4084; 0.1110 0.3604 0.6503; 0.1381 0.3717 0.8954; 0.1592 0.6121 0.1065; 0.0851 0.6210 0.3790; 0.1539 0.6048 0.6223; 0.0740 0.6013 0.8601; 0.1114 0.8601 0.1558; 0.1464 0.8773 0.4065; 0.1087 0.8639 0.6506; 0.1396 0.8611 0.8957; 0.4096 0.1684 0.1154; 0.3460 0.1124 0.3856; 0.4330 0.1572 0.6188; 0.3395 0.1433 0.8566; 0.3865 0.3711 0.3737; 0.3546 0.3773 0.6568; 0.3871 0.3817 0.9226; 0.4029 0.6137 0.1335; 0.3453 0.7011 0.3678; 0.3886 0.6334 0.6269; 0.3293 0.6427 0.8838; 0.3678 0.8857 0.1636; 0.3601 0.8932 0.6227; 0.3843 0.8965 0.9028; 0.6613 0.1201 0.1277; 0.5863 0.0965 0.3693; 0.6809 0.1021 0.6140; 0.5852 0.1074 0.8660; 0.5924 0.3777 0.1546; 0.6459 0.3505 0.3981; 0.6199 0.3550 0.6578; 0.6411 0.3636 0.9049; 0.6539 0.6257 0.1279; 0.5806 0.5941 0.3649; 0.6629 0.6117 0.6247; 0.5876 0.6003 0.8708; 0.6107 0.8749 0.1470; 0.6255 0.8570 0.3972; 0.6177 0.8727 0.6507; 0.6401 0.8713 0.9065; 0.9158 0.1615 0.1230; 0.8315 0.1513 0.3698; 0.9290 0.1537 0.6176; 0.8385 0.1425 0.8723; 0.8528 0.3981 0.1458; 0.8898 0.3969 0.3984; 0.8659 0.3924 0.6493; 0.8901 0.3854 0.8994; 0.9157 0.6530 0.1197; 0.8242 0.6558 0.3636; 0.9124 0.6479 0.6150; 0.8293 0.6438 0.8748; 0.8549 0.8900 0.1519; 0.8909 0.8937 0.3998; 0.8627 0.8941 0.6468; 0.8826 0.8814 0.8929"}}, "notes_on_the_results": {"doubts": ["In LDA, the reversed state of the route with the layers changing roles relaxed to a structure nearer to the tetragonal phase. It ended 0.21 Å rms from the pure tetragonal phase, with 1 atom over 0.7 Å from its sites, and 14% of the way to the polar phase.", "In LDA, the reversed state of the route across the cation planes relaxed to a structure nearer to the cubic phase. It ended 0.24 Å rms from the pure cubic phase, with 0 atoms over 0.7 Å from its sites, and 14% of the way to the monoclinic phase.", "In LDA no saddle was found near the free path's top, so it has no value there."]}, "run_times": ["tighter r²SCAN+rVV10 relaxations of the phases in our DFT code, 12 runs (94 atoms): 59 to 101 s each on 8 vCPUs (AMD EPYC 9755).", "one route's r²SCAN+rVV10 relaxations and elastic bands in our DFT code, with starts and steps from PET-MAD, 3 runs (94 atoms): 1,468 to 2,827 s each on 4 vCPUs (AMD EPYC).", "one route's r²SCAN+rVV10 relaxations and elastic bands in our DFT code, with starts and steps from PET-MAD (94 atoms): 1,001 s on 8 vCPUs (AMD EPYC).", "a search for paths with PET-MAD, and its r²SCAN+rVV10 saddles in our DFT code, 2 runs (94 atoms): 489 to 739 s each on 16 vCPUs (AMD EPYC).", "r²SCAN+rVV10 single points in our DFT code, with a search for lower electronic states and Bader charges (94 atoms): 1,007 s on 16 vCPUs (Intel Xeon).", "the phases, bands and saddle relaxed again in r²SCAN, in our DFT code, with steps from PET-MAD (94 atoms): 2,249 s on 8 vCPUs (AMD EPYC 9755).", "tighter r²SCAN relaxations of the phases in our DFT code (94 atoms): 236 s on 8 vCPUs (AMD EPYC 9755).", "r²SCAN single points in our DFT code, with a search for lower electronic states (94 atoms): 624 s on 8 vCPUs (AMD EPYC 9755).", "the phases, bands and saddle relaxed again in PBEsol, in our DFT code, with steps from PET-MAD (94 atoms): 933 s on 8 vCPUs (AMD EPYC 9755).", "tighter PBEsol relaxations of the phases in our DFT code (94 atoms): 312 s on 8 vCPUs (AMD EPYC 9755).", "PBEsol single points in our DFT code, with a search for lower electronic states (94 atoms): 455 s on 8 vCPUs (AMD EPYC 9755).", "the phases, bands and saddle relaxed again in LDA, in our DFT code, with steps from PET-MAD (94 atoms): 1,235 s on 8 vCPUs (AMD EPYC 9755).", "tighter LDA relaxations of the phases in our DFT code (94 atoms): 168 s on 8 vCPUs (AMD EPYC 9755).", "LDA single points in our DFT code, with a search for lower electronic states (94 atoms): 394 s on 8 vCPUs (Intel Xeon 6975P-C).", "HSE06 single points in our DFT code, with a search for lower electronic states, 2 runs (94 atoms): 14 to 69 s each on one H100.", "r²SCAN+rVV10 single points in our DFT code, with a search for lower electronic states and Berry phases (94 atoms): 679 s on 16 vCPUs (AMD EPYC).", "r²SCAN single points in our DFT code, with a search for lower electronic states and Berry phases (94 atoms): 1,428 s on 8 vCPUs (AMD EPYC 9755).", "PBEsol single points in our DFT code, with a search for lower electronic states and Berry phases (94 atoms): 921 s on 8 vCPUs (AMD EPYC 9755).", "r²SCAN+rVV10 single points in our DFT code, with a search for lower electronic states, 2 runs (94 atoms): 251 to 329 s each on 8 vCPUs (AMD EPYC 9755)."]}